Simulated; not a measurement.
{"formula": "BaCO3", "space_group": "Pnma", "property": "point defect", "of": {"defect": "Y on Ba's site"}, "method": {"name": "DD-RSH-CAM supercell at one k-point, with the atoms held where r²SCAN left them after a search in PBEsol, and corrected for its size", "program": "VASP 6.6.1, with our DFT code for the band gap and the permittivities, and pydefect 0.10.1 for the correction", "known_error": "Seventeen donors' levels were 0.19 eV from measured ones on average, but the six deeper than 0.1 eV were 0.4 off and the worst 1.7."}, "notes": ["Charges from +1 to −1 were calculated, in a supercell of 80 atoms whose images lie 11.0 Å apart. There, at one mean-value k-point, away from Γ, VASP relaxed twelve defect structures with PBEsol, and then, with r²SCAN, the best at each charge that the defect held. A relaxation stops, often at its first step in the second functional, once it is predicted to gain under 4 meV more in the first or 8 meV in the second, and that gain is counted. One that runs out of steps may have up to 50 meV left. The size correction (after Kumagai and Oba) uses a static permittivity of 6.9 to 7.8 by axis.", "VASP then ran DD-RSH-CAM on four of the defect's structures and on the perfect cell, with the atoms held. Those are the states that were stable in r²SCAN or might become so, and the hybrid hasn't tested any other charge. The valence-band top is the perfect cell's highest level, moved by r²SCAN's step from its k-point to the true top, and the gap of 9.1 eV is DD-RSH-CAM's by our DFT code. DD-RSH-CAM's share of exact exchange falls from 100% at short range to 37% at long range, which is the inverse of the crystal's electronic permittivity, and is half way between at 0.3 Å.", "This Y has its usual valence at a charge of +1, so at −1 the last electrons may be trapped on the host's atoms beside it. Only the nearest neighbours are listed, so longer bonds may be left out.", "In our tests on nine oxides of Zn, Cd or main-group metals, DD-RSH-CAM's gap was always wider than the measured one, by 0.7 eV on average. So this gap may be too wide, and levels may lie nearer one edge or both than is given.", "The remaining notes are on the crystal's structure and ground state.", "The gap in r²SCAN is typically 20 to 30% too narrow, by our tests."], "caution": "Some of these results are doubtful; see the notes after them.", "structure": {"cell": {"a": 6.396, "b": 5.332, "c": 8.948}, "sites": [["Ba", "4c", 0.2458, 0.25, 0.0838], ["C", "4c", 0.0823, 0.25, 0.7441], ["O", "4c", 0.0892, 0.25, 0.6001], ["O", "8d", 0.0825, 0.0406, 0.8163]], "relaxed_in": "r²SCAN", "starting_structure": "a measured one from the Crystallography Open Database"}, "values": {"host_band_gap_eV": 9.1, "stable_charges": [1, -1], "transition_levels": [{"charges": "+1/-1", "above_valence_band_eV": 6.84, "below_conduction_band_eV": 2.26}]}, "ground_state": {"method": "r²SCAN", "program": "our DFT code", "energy_above_hull_meV_per_atom": 0, "magnetic_order": "none"}, "notes_on_the_results": {"notes": ["As the Fermi level rises through the gap, the defect's charge goes from +1 to −1. (+1/−1) lies 6.84 eV above the valence-band top and 2.26 eV below the conduction-band bottom. It takes more than one electron at once (negative U), and there the charge 0 lies 0.76 eV higher.", "Counting from the valence-band top, the study from r²SCAN's energies, in HSE06's gap of 6.3 eV, has (+1/0) at 4.50 eV; (0/−1) unsettled at 4.91 eV. That puts (+1/0) 1.78 eV below HSE06's conduction-band bottom. That study's energy at a charge of 0 isn't plain r²SCAN's, whose self-interaction tends to spread a carrier. The trapped electron's energy is taken from its orbital, as calculated in the same structure without that carrier. Not all of that study's levels are settled.", "At a charge of +1, it has 9 O at 2.41 to 2.61 Å and 3 C at 2.91 to 2.97 Å, where Ba had 9 O at 2.74 to 2.87 Å and 3 C at 3.22 Å. At a charge of −1, it has 8 O at 2.22 to 2.78 Å and 3 C at 2.71 to 3.20 Å, where Ba had 9 O at 2.74 to 2.87 Å and 3 C at 3.22 Å (of which 1 O is now 3.09 Å away), and 2 C atoms have moved 0.8 Å off their sites.", "At a charge of −1, DD-RSH-CAM leaves a force of 0.8 eV/Å, net of any in the perfect cell, on an atom, so that state might gain up to some tenths of an eV by relaxing. With self-interaction taken out, the study in r²SCAN traps an electron 1.78 eV from the conduction-band bottom, at a charge of 0. Methods can differ by half an eV or more on such a carrier, even on one structure."]}, "run_times": {"this_property": ["Our DFT code, r²SCAN DFPT permittivity and Born charges with their ground state (20 atoms, 36 k-points, further k-points of its own for the field's response): 12 s on 16 vCPUs (AMD EPYC).", "Our DFT code, RPA@r²SCAN dielectric matrix at one q-point with its ground state (20 atoms, 2 k-points, 1,273 empty bands, 150 eV screening cutoff): 30 s on 16 vCPUs (AMD EPYC).", "Our DFT code, DD-RSH-CAM single point (20 atoms, 24 k-points): 34 s on 16 vCPUs (Intel Xeon).", "Our DFT code, r²SCAN single point (20 atoms, 36 k-points): 11 s on 4 vCPUs (AMD EPYC).", "Our DFT code, HSE06 single point (20 atoms, 24 k-points): 39 s on 16 vCPUs (AMD EPYC).", "Our DFT code, r²SCAN single point with band energies (20 atoms, 90 k-points, bands at 4 k-points): 13 s on 4 vCPUs (AMD EPYC).", "Our DFT code, r²SCAN DFPT Γ-point phonons, permittivity and Born charges with their ground state (20 atoms, 36 k-points, further k-points of its own for the field's response): 31 s on 16 vCPUs (AMD EPYC).", "pydefect, finite-size charge corrections, 22 runs: 2 to 5 s each on 4 vCPUs, summing to 60 s.", "Its runs, timed or not, include those on the perfect crystal, and the semilocal search for the defect's structures."]}}